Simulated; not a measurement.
{"formula": "Ca2MgWO6", "space_group": "P2_1/c", "property": "barrier to an ion's migration", "of": {"ion": "Mg", "charge": 2, "mechanism": "interstitial", "path": "the easiest"}, "method": {"name": "r²SCAN in a supercell, on paths from nudged elastic bands in the learned potential PET-MAD", "program": "The DFT code, with UPET 0.3.1 and ASE 3.30 for the paths", "known_error": "For insulators' own interstitials we have compared only four barriers with measurements, and plain r²SCAN was 0.2 to 0.4 eV too low for F in three fluorites, and 0.06 for Ag in AgBr; the highest of those barriers is about 1.0 eV."}, "notes": ["The barrier is the least energy, above the lowest form of one isolated interstitial, at which the hops that were found join into an endless path. The energy to make the interstitial, its binding to other defects, and zero-point motion are left out.", "The supercell has 80 atoms and repeats every 10.8 Å, with the crystal's lattice held. The interstitial is made by adding Mg²⁺, against a uniform background charge, so no polaron goes with it.", "The potential's own figures, the hops' lengths and the size corrections come from structures that the learned potential PET-MAD relaxed and DFT didn't. The potential was trained on r²SCAN, and has no notion of charge.", "Each energy has its own size correction, for the strain between the defect and its periodic copies, which the potential finds in a cell of 320 atoms.", "The search follows a limited number of forms and hops, and can miss a lower path.", "Fixed settings of the search for hops, unless a run says otherwise: BFGS relaxes the defect's forms to 0.015 eV/Å or for 150 steps, whichever comes first. Each hop is first relaxed halfway along, in up to 5 of the roomiest ways past the atoms in between. Only hops that may bear on a barrier, and a few more, get a band, by one of those ways. Another way gets one only if its middle lies below that band's top, so a lower way can be missed. A band starts with 5 to 9 images between its ends, and has springs of 1 eV/Å² and the improved tangent. FIRE moves it to 0.3 eV/Å or for 25 steps, and then, with its top image climbing and looser limits for the others, to 0.04 eV/Å or for 80 steps. A band that passes a resting place is split there. A top image that hasn't settled is then moved on its own, by BFGS. A hop is given up if its ends relax to other places, if over 0.12 eV/Å is left on its top image, or if an atom jumps over 2.2 Å between images. In a larger cell BFGS relaxes each form and saddle to 0.01 eV/Å or for 110 steps, with a saddle kept from moving along its unstable mode, or along its band if none is found. It counts as lost there if its fastest atom's distance to one of its 4 nearest neighbours changes by over 0.3 Å. Any band still running 120 minutes into the search is stopped, and so is any relaxation at 180 minutes.", "Fixed settings of the denser bands in PET-MAD: up to 12 hops that still have no saddle, and may decide the easiest path or the barrier that was asked for, get such bands from two starts, and keep the lower. Those have 7 to 35 images between their ends, whatever number the run has set, and springs of 5 eV/Å². FIRE moves them whole for up to 250 steps, and only then do their top images climb, by BFGS. They are given up 220 minutes into the search, and in this potential the search's other two limits on time are 180 minutes longer than usual.", "Fixed settings of DFT's correction of a hop: it takes up to 10 quasi-Newton steps, which start from the potential's force constants and move no atom over 0.2 Å. They end once the next is predicted to change the energy by under 0.02 eV, or 0.06 after the last that is allowed, and that change is added. A saddle whose first forces reach 0.15 eV/Å (rms) is also tested by a step off it, if any step is left.", "The values leave out spin–orbit coupling.", "The remaining notes are on the crystal's structure and ground state.", "In a wide-gap oxide of Ti, V, Nb, Ta, Mo or W, the gap in r²SCAN is typically 0 to 15% below the measured edge of absorption, by our tests."], "caution": "Some of these results are doubtful; see the notes after them.", "values": {"barrier_eV": 1.02, "path_crosses_the_crystal": "along ⟨111⟩, or along a like direction in a separate row", "hops_calculated_in_DFT": [{"between": "form C and form C", "length_Å": 2.01, "direction": "along ⟨1 1 −1⟩", "saddle_above_the_lowest_form_eV": 1.02}, {"between": "form A and form B", "length_Å": 2.91, "saddle_above_the_lowest_form_eV": 1.17}, {"between": "form B and form D", "atoms_move_by_Å": [3.15, 1.42], "saddle_above_the_lowest_form_eV": 1.19}], "neighbours_of_the_moving_ion": {"at_the_limiting_saddle": "4 O at 1.86 to 2.01 Å and 2 Ca at 2.54 Å", "nearest_other_atom_there": "Mg at 2.75 Å", "nearest_O_there_had_they_not_moved": "1.63 to 2.32 Å"}, "size_correction_in_the_barrier_eV": -0.01, "by_the_learned_potential_alone": {"barrier_eV": 0.99, "energies_along_the_limiting_hop_without_size_correction_eV": [0.61, 0.68, 0.88, 1.0, 0.89, 0.69, 0.61], "limiting_hop_bows_by_Å": 0.1}}, "structure": {"cell": {"a": 5.402, "b": 5.556, "c": 9.396, "beta": 124.95}, "sites": [["Ca", "4e", 0.2362, 0.0509, 0.7478], ["Mg", "2a", 0, 0, 0], ["W", "2d", 0.5, 0, 0.5], ["O", "4e", 0.17, 0.1953, 0.4563], ["O", "4e", 0.2589, 0.7162, 0.4509], ["O", "4e", 0.3483, 0.0276, 0.2595]], "relaxed_in": "r²SCAN", "starting_structure": "a measured one from the Crystallography Open Database"}, "ground_state": {"method": "r²SCAN", "program": "dft", "energy_above_hull_meV_per_atom": 0, "magnetic_order": "none"}, "notes_on_the_results": {"notes": ["As the potential relaxes it, without DFT, the interstitial can rest in several forms. Form A is at (0.29, 0.75, 0.20), with 5 O at 1.86 to 2.14 Å, 2 Ca at 2.42 to 2.79 Å and 1 Mg at 2.47 Å. Form B, which is 0.55 eV higher, is at (0.01, 0.87, 0.24), with 5 O at 1.93 to 2.22 Å, 1 more O at 2.28 Å, 2 Ca at 2.49 to 2.83 Å, 2 W at 2.67 to 3.03 Å and 1 Mg at 2.57 Å (1 atom of Ca has moved 1.1 Å). Form C, which is 0.61 eV higher, is at (0.44, 0.08, 0.07), with 4 O at 1.87 to 1.90 Å, 1 Ca at 2.42 Å and 1 Mg at 2.42 Å. Form D, which is 0.58 eV higher, is a pair of Mg atoms 2.86 Å apart, in place of one on a site of Mg.", "The path also needs 2 other kinds of hop, with lower saddles, which this calculation left to the potential.", "On the potential's interstitial and saddle, r²SCAN found forces of 0.20 eV/Å (rms). Relaxing them in r²SCAN moved atoms by up to 0.05 Å. That took 1 step for the interstitial and 1 step for the saddle.", "Of 25 candidate hops, the potential has a finished band for 18. The search dropped 3 of the 25 beforehand, for lying over about 5 eV halfway or for sliding to another resting place. With no correction for the cell's size, it has the limiting hop's top at 1.00 eV. The lowest hops that this calculation left to the potential are one from form A to form C, of 2.03 Å, with its top at 0.63 eV; one from form A to form D, in which 2 atoms move together, by 1.42 and 0.77 Å, at 0.72 eV; one from form A to form B, of 1.94 Å, at 1.37 eV. Those with no finished band include one from form A to form D, in which 2 atoms move, by 3.24 and 1.42 Å, whose roughly relaxed middle lies at 1.34 eV.", "By the potential alone, on structures that it relaxed and with its size corrections, joining hops into one network in the (1 0 −1) plane takes 0.18 eV more than its own easiest path.", "No barrier is given for all three directions, since DFT didn't settle the saddle in 10 steps from the learned potential's structure.", "In the supercell the potential has 1.00 eV for the saddle that limits its own easiest path, and on the same structures, with no atom moved, a second potential, PET-OMat, has 1.02 eV."]}, "run_times": {"this_property": ["The learned potential PET-MAD, relaxations and nudged elastic bands for an interstitial's hops, then single points of the smaller cell in PET-OMat (81 atoms, at least 18 paths, minima and saddles relaxed again with 321 atoms): 3.6 h on 16 vCPUs (AMD EPYC).", "The learned potential PET-MAD, finite-difference Hessian to precondition DFT's steps, 4 runs (81 atoms): 76 s to 1.9 min each on 4 vCPUs (AMD EPYC), summing to 6.8 min.", "r²SCAN single point, 11 runs (81 atoms, 1 k-point, charged cell): 24 to 30 s each on 4 vCPUs (AMD EPYC), summing to 4.8 min.", "Together these used 58 vCPU-hours."]}}